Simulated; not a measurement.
{"formula": "Cd2Cl3F", "space_group": "C2/m", "property": "electric field gradients and quadrupole couplings", "method": {"name": "r²SCAN+rVV10", "program": "dft", "known_error": "In our tests on 74 crystals, 83 quadrupole couplings of various elements lay typically 10% from the measured ones, and within 25% four times in five, though small ones can be far off."}, "notes": ["The gradients are for atoms at rest. Vzz is the tensor's principal value of largest size. A coupling is the size of eQVzz/h, for the isotope's tabulated quadrupole moment Q (Stone, IAEA, INDC(NDS)-0833, 2021). A site's number counts its element's sites in the structure's order.", "The remaining notes are on the crystal's structure and ground state.", "The gap of a halide in r²SCAN+rVV10 is typically 25 to 35% too narrow, by our tests."], "values": {"sites": {"Cd1": {"Vzz_1e21_V_per_m2": 5.41, "asymmetry": 0.06}, "Cd2": {"Vzz_1e21_V_per_m2": 2.55, "asymmetry": 0.57}, "Cl1": {"Vzz_1e21_V_per_m2": -1.09, "asymmetry": 0.68, "Vzz_axis": "at 66° to its shortest bond (to Cd)", "isotope": "35Cl", "quadrupole_coupling_size_MHz": 2.15, "highest_NQR_line_MHz": 1.16}, "Cl2": {"Vzz_1e21_V_per_m2": -1.81, "asymmetry": 0.18, "Vzz_axis": "at 55° to its shortest bond (to Cd)", "isotope": "35Cl", "quadrupole_coupling_size_MHz": 3.59, "highest_NQR_line_MHz": 1.8}, "Cl3": {"Vzz_1e21_V_per_m2": 2.42, "asymmetry": 0.77, "Vzz_axis": "at 26° to its shortest bond (to Cd)", "isotope": "35Cl", "quadrupole_coupling_size_MHz": 4.78, "highest_NQR_line_MHz": 2.61}, "F": {"Vzz_1e21_V_per_m2": -5.86, "asymmetry": 0.19}}}, "structure": {"cell": {"a": 16.012, "b": 3.751, "c": 12.647, "beta": 130.05}, "sites": [["Cd", "4i", 0.227, 0, 0.1068], ["Cd", "4i", 0.267, 0, 0.6415], ["Cl", "4i", 0.1074, 0, 0.1794], ["Cl", "4i", 0.3645, 0, 0.5331], ["Cl", "4i", 0.3775, 0, 0.0872], ["F", "4i", 0.2053, 0, 0.7584]], "relaxed_in": "r²SCAN+rVV10", "starting_structure": "a calculated one from the Alexandria database"}, "ground_state": {"method": "r²SCAN+rVV10", "program": "dft", "energy_above_hull_meV_per_atom": 47, "magnetic_order": "none"}, "notes_on_the_results": {"notes": ["By Löwdin's projections, Cl1's p orbital along the axis of Vzz holds 1.89 electrons, and the two across it 1.88 each on average; Cl2's p orbital along the axis of Vzz holds 1.90 electrons, and the two across it 1.87 each on average; Cl3's p orbital along the axis of Vzz holds 1.86 electrons, and the two across it 1.89 each on average. These counts move charge from anions to cations, so they compare only between sites with like neighbours, and to about 0.03 electron. In our tests an imbalance of under 0.2 electron followed the gradient poorly."]}, "run_times": {"this_property": ["r²SCAN+rVV10 single point with electric field gradients (12 atoms, 135 k-points): 10 s on 16 vCPUs (Intel Xeon).", "r²SCAN+rVV10 single point (12 atoms, 135 k-points): 13 s on 16 vCPUs (Intel Xeon).", "Together these used 6.1 vCPU-minutes."]}}